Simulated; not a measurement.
{"formula": "Ba4Au3Si20", "space_group": "Pm-3n", "property": "Bader charges", "method": {"name": "r²SCAN, with Bader's analysis of the density", "program": "our DFT code", "known_error": "In our tests on over 100 crystals, our DFT code's and VASP's mean charges of an element differed by 0.01 e in the median, and by about 0.3 e at most, in perchlorates, where our DFT code's match a calculation with all the electrons."}, "notes": ["Sites are numbered by element in the order of the structure's list, and are given only where an element's atoms differ by 0.05 e or more.", "A Bader charge is not an oxidation state: in a salt it's usually smaller, and in an alloy it also counts how the atoms share the space.", "Our own script averages the atoms' charges, and gives any maximum of the density on a bond between two like atoms of a non-metal or metalloid to those atoms.", "Electrons between the atoms, as in an electride, count as an atom's unless the density has a maximum there.", "The values leave out spin–orbit coupling."], "values": {"mean_charges_e": {"Ba": 1.36, "Au": -1.17, "Si": -0.1}, "charges_of_unlike_sites_e": {"Ba1": 1.22, "Ba2": 1.41, "Si1": -0.21, "Si2": -0.02}, "mean_basin_volumes_Å3": {"Ba": 25.8, "Au": 27.3, "Si": 19.3}}, "structure": {"cell": {"a": 10.456}, "sites": [["Ba", "2a", 0, 0, 0], ["Ba", "6c", 0.25, 0, 0.5], ["Au", "6d", 0.25, 0.5, 0], ["Si", "16i", 0.1837, 0.1837, 0.1837], ["Si", "24k", 0, 0.1172, 0.3049]], "relaxed_in": "r²SCAN", "starting_structure": "a calculated one from the Materials Project"}, "ground_state": {"method": "r²SCAN", "program": "our DFT code", "energy_above_hull_meV_per_atom": 0, "magnetic_order": "none"}, "run_times": {"this_property": ["Our DFT code, r²SCAN single point with Bader charges (54 atoms, 5×5×5 k-mesh): 36 s on 16 vCPUs (AMD EPYC)."]}}